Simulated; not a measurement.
{"formula": "La4SiO8", "space_group": "Pnma", "property": "point defect", "of": {"defect": "Cr on La's site", "site": ["La", "4c", 0.0095, 0.25, 0.0124]}, "method": {"name": "HSE06 supercell at one k-point, with the atoms held where r²SCAN left them after a search in PBEsol, and corrected for its size", "program": "VASP 6.6.1, with our DFT code for the band gap and the permittivities, and pydefect 0.10.1 for the correction", "known_error": "Twelve levels of V to Ni in five semiconductors, none an oxide or halide, lay 0.2 eV too near the valence band on average and up to 0.75."}, "notes": ["Only the nearest neighbours are listed, so longer bonds may be left out.", "The remaining notes are on the crystal's structure and ground state.", "The gap in r²SCAN is typically 20 to 30% too narrow, by our tests."], "caution": "Some of these results are doubtful; see the notes after them.", "structure": {"cell": {"a": 18.127, "b": 7.642, "c": 5.795}, "sites": [["La", "4c", 0.0095, 0.25, 0.0124], ["La", "4c", 0.2185, 0.25, 0.0275], ["La", "8d", 0.1053, 0.0085, 0.514], ["Si", "4c", 0.3082, 0.25, 0.4927], ["O", "4c", 0.1166, 0.25, 0.2592], ["O", "4c", 0.1246, 0.25, 0.7688], ["O", "4c", 0.3386, 0.25, 0.7605], ["O", "4c", 0.3764, 0.25, 0.3014], ["O", "8d", 0.0043, 0.5148, 0.26], ["O", "8d", 0.2409, 0.5747, 0.9328]], "relaxed_in": "r²SCAN", "starting_structure": "a guess, made by putting other elements into another crystal's structure, and relaxing or resizing it with learned potentials"}, "values": {"host_band_gap_eV": 5.7, "stable_charges": [3, 2, 1, 0, -1, -2, -3], "transition_levels": [{"charges": "+3/+2", "above_valence_band_eV": 0.42, "below_conduction_band_eV": 5.28}, {"charges": "+2/+1", "above_valence_band_eV": 1.52, "below_conduction_band_eV": 4.18}, {"charges": "+1/0", "above_valence_band_eV": 2.45, "below_conduction_band_eV": 3.25}, {"charges": "0/-1", "above_valence_band_eV": 3.0, "below_conduction_band_eV": 2.7}, {"charges": "-1/-2", "above_valence_band_eV": 5.35, "below_conduction_band_eV": 0.35}, {"charges": "-2/-3", "above_valence_band_eV": 5.6, "below_conduction_band_eV": 0.1}]}, "ground_state": {"method": "r²SCAN", "program": "our DFT code", "energy_above_hull_meV_per_atom": 0, "magnetic_order": "none"}, "notes_on_the_results": {"notes": ["Charges from +3 to −3 were calculated, in a supercell of 104 atoms whose images lie 9.6 Å apart. There, at one mean-value k-point, away from Γ, VASP relaxed 53 defect structures with PBEsol, and then, with r²SCAN, the best at each charge that the defect held. A relaxation stops, often at its first step in the second functional, once it is predicted to gain under 4 meV more in the first or 8 meV in the second, and that gain is counted. One that runs out of steps may have up to 50 meV left. The size correction (after Kumagai and Oba) uses a static permittivity of 15.2 to 19.7 by axis. Of three sites it is on the one that is lowest at a charge of +3, by 0.36 and 1.85 eV in PBEsol. Its other charges were started only there, and on another site its levels may differ.", "VASP then ran HSE06 on seven of the defect's structures and on the perfect cell, with the atoms held. Those are the states that were stable in r²SCAN or might become so, with any other spin that lay lowest in PBEsol but that neither of the two could hold, and the hybrid hasn't tested any other charge. The valence-band top is the perfect cell's highest level, moved by r²SCAN's step from its k-point to the true top, and the gap of 5.7 eV is HSE06's by our DFT code.", "As the Fermi level rises through the gap, the defect's charge goes from +3 to +2, then +1, then 0, then −1, then −2, then −3. (+3/+2) lies 0.42 eV above the valence-band top and 5.28 eV below the conduction-band bottom. (+2/+1) lies 1.52 eV above the valence-band top and 4.18 eV below the conduction-band bottom. (+1/0) lies 2.45 eV above the valence-band top and 3.25 eV below the conduction-band bottom. (0/−1) lies 3.00 eV above the valence-band top and 2.70 eV below the conduction-band bottom. (−1/−2) lies 5.35 eV above the valence-band top and 0.35 eV below the conduction-band bottom. (−2/−3) lies 5.60 eV above the valence-band top and 0.10 eV below the conduction-band bottom.", "Counting from the valence-band top, the study from r²SCAN's energies, in the same gap, has (+3/+2) at 0.95 eV; (+2/+1) at 1.83 eV; (+1/0) at 2.75 eV; (0/−1) at 3.22 eV; (−1/−2) at 5.12 eV; (−2/−3) at 5.44 eV.", "At a charge of +3, it has 5 O at 1.58 to 1.91 Å, where La had 7 O at 2.41 to 2.64 Å (of which 2 O are now 3.51 to 3.65 Å away), and lies 0.8 Å off the site, and one O atom has moved 1.8 Å towards the defect's site. At a charge of +2, with one unpaired electron and 84% of the atoms' spin on one Cr, it has 5 O at 1.59 to 1.92 Å, where La had 7 O at 2.41 to 2.64 Å (of which 2 O are now 3.53 to 3.65 Å away), and lies 0.7 Å off the site, and one O atom has moved 1.6 Å towards the defect's site. At a charge of +1, with two unpaired electrons and 95% of the atoms' spin on one Cr, it has 5 O at 1.79 to 2.05 Å, where La had 7 O at 2.41 to 2.64 Å (of which 2 O are now 3.22 Å away), and lies 0.4 Å off the site, and 3 O atoms have moved 0.9 to 1.0 Å towards the defect's site. At a charge of 0, with three unpaired electrons and 98% of the atoms' spin on one Cr, it has 5 O at 1.93 to 2.21 Å, where La had 7 O at 2.41 to 2.64 Å (of which 2 O are now 3.04 to 3.08 Å away), and lies 0.4 Å off the site, and 3 O atoms have moved 0.8 to 0.9 Å towards the defect's site. At a charge of −1, with four unpaired electrons and 98% of the atoms' spin on one Cr, it has 4 O at 2.00 to 2.04 Å, where La had 7 O at 2.41 to 2.64 Å (of which 3 O are now 3.24 to 3.77 Å away), and lies 1.0 Å off the site.", "At a charge of +3, HSE06 leaves a force of 1.5 eV/Å, net of any in the perfect cell, on an atom, so that state might gain up to some tenths of an eV by relaxing.", "At a charge of +1, −1 and −3 at least one starting structure didn't settle, or rearranged the whole cell, and is left out. Where Cr has a partly filled d or f shell, its levels are less sure, since its structures and spins come from semilocal functionals, and a hybrid too can misplace such a shell. Much of the conduction-band bottom lies on La, whose 4f levels r²SCAN misplaces, so the defect's levels are less sure than usual. That near the conduction-band bottom, and at so high a charge, (−2/−3) may not lie in the gap at all, given the error of the correction for the cell's size.", "In r²SCAN another spin lay about as low at a charge of −2 and −3. The hybrid may not have been run with that spin, so such a charge may be more stable than it seems here.", "In the study in r²SCAN, the last hole at a charge of +3 is bound hardly more deeply, if at all, than one that traps itself in the perfect crystal, which gains 0.85 eV with its self-interaction avoided. So it may belong or pass to the host, and that charge may not be stable. HSE06 often makes so wide a gap too narrow, by a few tenths of an eV or, in the widest, by over 2 eV, so levels may lie further from one edge or both than is given, and one just inside the true gap may be missed."]}, "run_times": {"this_property": ["Our DFT code, r²SCAN single point (52 atoms, 12 k-points): 14 s on 4 vCPUs (AMD EPYC).", "Our DFT code, HSE06 single point with band energies (52 atoms, 8 k-points, bands at 2 k-points): 5.4 min on 32 vCPUs (AMD EPYC).", "Our DFT code, r²SCAN single point with band energies (52 atoms, 30 k-points, bands at 4 k-points): 11 s on 16 vCPUs (AMD EPYC).", "Our DFT code, r²SCAN DFPT Γ-point phonons, permittivity and Born charges with their ground state (52 atoms, 12 k-points, further k-points of its own for the field's response): 3.9 min on 16 vCPUs (Intel Xeon).", "pydefect, finite-size charge corrections, 50 runs: 2 to 4 s each on 4 vCPUs, summing to 2.3 min.", "Its runs, timed or not, include those on the perfect crystal, and the semilocal search for the defect's structures."]}}